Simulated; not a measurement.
{"formula": "Rb3SmP2S8", "space_group": "P2_1", "property": "band gap", "method": {"name": "HSE06, without phonons or spin–orbit coupling", "program": "our DFT code", "known_error": "In our tests on six semiconductors with 4f electrons in the core, HSE06's gap was narrower than the measured one, mostly an edge of absorption, by 0.35 eV on average and by up to 0.6."}, "notes": ["Real 4f levels can lie within the gap, and absorb light below it.", "Coordinates of k are in the reciprocal axes of the conventional cell.", "The remaining notes are on the crystal's structure and ground state.", "Sm is calculated as trivalent, with its 4f electrons held in the core, so their moment and levels are left out. Its PAW file is pslibrary's, regenerated with an added f projector that was set by agreement with VASP.", "Sm's empty 4f level may really lie below the conduction band, and narrow the gap."], "structure": {"cell": {"a": 9.624, "b": 6.758, "c": 11.373, "beta": 89.37}, "sites": [["Rb", "2a", 0.0995, -0.001, 0.347], ["Rb", "2a", 0.1348, 0.4961, 0.0878], ["Rb", "2a", 0.3421, 0.5, 0.5657], ["Sm", "2a", 0.3888, 0.9792, 0.8493], ["P", "2a", 0.1302, 0.0018, 0.6857], ["P", "2a", 0.4067, 0.0192, 0.1607], ["S", "2a", 0.0564, 0.5072, 0.3917], ["S", "2a", 0.1497, 0.7523, 0.7891], ["S", "2a", 0.1585, 0.242, 0.7938], ["S", "2a", 0.2302, 0.9987, 0.0633], ["S", "2a", 0.3039, 0.9975, 0.5805], ["S", "2a", 0.3981, 0.2592, 0.2695], ["S", "2a", 0.433, 0.5748, 0.9557], ["S", "2a", 0.4307, 0.7703, 0.2591]], "relaxed_in": "r²SCAN+rVV10", "starting_structure": "a calculated one from the Materials Project"}, "values": {"band_gap_eV": 3.13, "gap_type": "indirect, but nearly direct", "valence_top_at": "zone-boundary point k = (0.5, 0, 0)", "conduction_bottom_at": "Γ", "least_direct_gap_eV": 3.15, "least_direct_gap_at": "Γ"}, "ground_state": {"method": "r²SCAN+rVV10", "program": "our DFT code", "energy_above_hull_meV_per_atom": 0, "band_gap_eV": 2.41, "magnetic_order_without_4f_moments": "none"}, "run_times": {"this_property": ["Our DFT code, HSE06 single point with band energies (28 atoms, 18 k-points, bands at 6 k-points): 6.4 min on 32 vCPUs (AMD EPYC)."]}}